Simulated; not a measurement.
{"formula": "Bi6NpO12", "space_group": "R-3", "property": "refractive index and optical absorption", "method": {"name": "r²SCAN by independent particles, moved to HSE06's gap, without excitons, local fields, phonons or spin–orbit coupling", "program": "dft", "known_error": "We have no test on magnets, and in our tests on 54 other crystals with direct gaps over 1.2 eV, it missed the refractive index measured below the gap by 3% on average."}, "notes": ["Spin–orbit coupling, which is left out, splits a partly filled f shell, and may change the gap and this spectrum markedly.", "The onsets share the error of HSE06's gap. We have no test on such magnets, and in our tests on four magnetic dioxides of actinides HSE06 missed the measured gap by 0.3 eV on average.", "Coordinates of k are in the reciprocal axes of the conventional cell.", "The remaining notes are on the crystal's structure and ground state.", "A partly filled 5f shell has several states in r²SCAN, and a calculation can end in one that is up to 0.1 eV per atom above the lowest, with another gap and another ranking of the magnetic orders.", "The ground state's moments on neptunium are the spins alone, without the orbital moments that spin–orbit coupling brings. The real moments on neptunium, and their order, may be quite different, or they may vanish.", "r²SCAN puts the filled 5f levels of neptunium too high and the empty ones too low, so the real gap may be much wider than r²SCAN's, as it was by 1.5 to 2 eV in our tests of three dioxides.", "With spin–orbit coupling a gap in r²SCAN is usually too narrow, so it needn't be nearer the real one than the gap without.", "r²SCAN can choose the wrong magnetic order, or give one to a crystal that really has none."], "caution": "The crystal's structure or ground state is in some doubt; see the notes after the results.", "values": {"refractive_index_at_long_wavelengths": 2.31, "electronic_permittivity": 5.35, "refractive_index_at_589_nm": 2.41, "refractive_index_at_589_nm_by_polarisation": {"across c": 2.39, "along c": 2.44}, "birefringence_at_long_wavelengths": 0.043, "birefringence_at_589_nm": 0.051, "abbe_number": 18, "onset_of_direct_absorption_at_1_per_μm_eV": 3.6, "onset_above_band_gap_eV": 0.43, "onset_of_direct_absorption_at_10_per_μm_eV": 3.92, "direct_absorption_at_589_nm_per_μm": 0, "efficiency_of_an_ideal_solar_cell_0.5_μm_thick_by_direct_absorption_percent": 1.0}, "structure": {"cell": {"a": 10.58, "c": 9.567}, "sites": [["Bi", "18f", 0.0444, 0.2346, 0.6563], ["Np", "3a", 0, 0, 0], ["O", "18f", 0.0389, 0.1771, 0.8779], ["O", "18f", 0.0376, 0.1961, 0.385]], "relaxed_in": "r²SCAN", "starting_structure": "a calculated one from the Alexandria database"}, "ground_state": {"method": "r²SCAN", "program": "dft", "energy_above_hull_meV_per_atom": 0, "magnetic_order": "ferromagnetic", "kind_of_order_is_decided_in_this_method": false}, "notes_on_the_results": {"notes": ["Every transition is moved up by 1.04 eV, which makes the least direct gap 3.18 eV, as in HSE06. That is also its band gap, to within 0.02 eV.", "The transition across r²SCAN's least direct gap, at the zone-boundary point k = (0.5, 0, 0.5), is forbidden or nearly so: its Kane energy 2|p|²/m is under 0.01 eV. The first transition at that point whose mean Kane energy is 1 eV or more lies 1.55 eV higher.", "Direct absorption that is under 1 per μm, but can still matter in a thick piece, begins at the least direct gap of 3.18 eV.", "The polarisations' onsets lie close together: their spread, from where one reaches 1 per μm to where all do, is 0.08 eV.", "Up to 10 eV, the mean ε₂, smoothed by 0.1 eV, has peaks of 2.2 at 4.1 eV, 7.8 at 6.3 eV and 7.3 at 7.7 eV.", "Sunlight (AM1.5G) offers 1.1 mA/cm² above the band gap of 3.17 eV, of which a film 500 nm thick on a mirror, with no reflection at its front, absorbs 0.4. With only the radiative loss of a perfect absorber with that gap, a film's efficiency would be 1.0%.", "In a magnet one shift for all transitions is crude, and those within an ion's own shell, which colour many such crystals, are missing. Local fields would lower the index and the absorption most for light polarised perpendicular to its chains. With Bi and Np, spin–orbit coupling could lower the edge by anything from almost nothing to about 1.2 eV, and no value from this spectrum is corrected for that. If p, d or f levels of Bi and Np form a band edge, spin–orbit coupling mixes them, which can brighten a weak or forbidden transition, though not one that parity forbids. r²SCAN misplaces the f levels of Np, so the transitions from or to them are unreliable.", "The remaining notes are on the crystal's structure and ground state.", "The magnetic order is undecided, since the lowest states are too close to rank with confidence."]}, "run_times": {"this_property": ["HSE06 single point with band energies, 2 runs (19 atoms, 3×3×3 k-mesh, bands at 3 k-points, spin-polarised): 2.0 to 2.5 min each on 16 vCPUs (AMD EPYC).", "PBEsol+U single point, 2 runs (19 atoms, 3×3×3 k-mesh, spin-polarised): 9 to 37 s each on 4 vCPUs.", "PBEsol+U search for the lowest filling of the orbitals (19 atoms, 3×3×3 k-mesh, spin-polarised, light settings): 8.7 min on 4 vCPUs (Intel Xeon Platinum 8259CL).", "r²SCAN single point with independent-particle optics, 2 runs (19 atoms, 144 k-points, spin-polarised): 57 s (1 k-point for the optics, 41 empty bands) and 20 min (76 empty bands, k·p interpolation between the k-points) on 16 vCPUs (Intel Xeon).", "Together these used 7.4 vCPU-hours."]}}